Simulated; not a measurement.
{"formula": "Gd2W4O15", "space_group": "P-1", "property": "surface energy and band edges", "of": {"face": "(1 0 0)", "termination": "WO, with O at 0.13 Å beneath it as cut"}, "method": {"name": "r²SCAN on a slab", "program": "dft"}, "notes": ["The cut breaks 6.8 Gd–O (2.37 to 2.64 Å) and 4.5 W–O (1.84 to 2.56 Å) bonds per nm², for the two new faces together.", "The values leave out spin–orbit coupling.", "The remaining notes are on the crystal's structure and ground state.", "In a wide-gap oxide of Ti, V, Nb, Ta, Mo or W, the gap in r²SCAN is typically 0 to 15% below the measured edge of absorption, by our tests.", "r²SCAN can choose the wrong magnetic order, or give one to a crystal that really has none."], "caution": "Some of these results are doubtful; see the notes after them.", "structure": {"cell": {"a": 7.188, "b": 7.486, "c": 11.753, "alpha": 89.46, "beta": 83.36, "gamma": 83.78}, "sites": [["Gd", "2i", 0.1732, 0.0963, 0.2213], ["Gd", "2i", 0.2582, 0.5868, 0.78], ["W", "2i", 0.0666, 0.7662, 0.4811], ["W", "2i", 0.2206, 0.5816, 0.1274], ["W", "2i", 0.2715, 0.0813, 0.872], ["W", "2i", 0.4101, 0.3328, 0.4586], ["O", "2i", 0.0729, 0.4106, 0.181], ["O", "2i", 0.0882, 0.7338, 0.6296], ["O", "2i", 0.1164, 0.9684, 0.4054], ["O", "2i", 0.155, 0.9031, 0.8167], ["O", "2i", 0.1473, 0.7973, 0.1876], ["O", "2i", 0.1744, 0.2711, 0.5424], ["O", "2i", 0.1983, 0.1131, 0.0195], ["O", "2i", 0.1987, 0.578, 0.4135], ["O", "2i", 0.213, 0.6013, 0.9787], ["O", "2i", 0.2279, 0.2897, 0.8011], ["O", "2i", 0.3737, 0.2452, 0.324], ["O", "2i", 0.4202, 0.5021, 0.5998], ["O", "2i", 0.453, 0.5098, 0.1538], ["O", "2i", 0.4251, 0.827, 0.496], ["O", "2i", 0.4851, -0.0125, 0.1493]], "relaxed_in": "r²SCAN", "starting_structure": "a calculated one from the Materials Project", "slab": {"atoms": 84, "thickness_A": 14.2, "surface_cell": {"a": 7.49, "b": 11.75, "gamma": 89.5}}}, "values": {"surface_energy_J_per_m2": null, "ionisation_energy_eV": null, "electron_affinity_eV": null}, "ground_state": {"method": "r²SCAN", "program": "dft", "energy_above_hull_meV_per_atom": 29, "magnetic_order": "antiferromagnetic", "kind_of_order_is_decided_in_this_method": false}, "notes_on_the_results": {"notes": ["More than 3.5 Å below the face, neighbouring atoms move 0.6 Å against each other as the slab relaxes, so it may no longer be a piece of this crystal. So its figures are unreliable, and none is given as a value.", "The slab is bare and stoichiometric. A learned potential (PET-OMat, with Tb for Gd) chose its cut and starting positions, from which r²SCAN relaxed it.", "The remaining notes are on the crystal's structure and ground state.", "The crystal's relaxation moved far from the starting structure.", "The magnetic order is undecided, since the lowest states are too close to rank with confidence."], "on_the_method": {"known_error": "None applies, since it gives no value."}}, "run_times": {"this_property": ["The learned potential PET-OMat, first guess at the structure, which DFT may not use (42 atoms): 17 s on 4 vCPUs (AMD EPYC).", "The learned potential PET-OMat, screening and relaxations of candidate slabs, 4 runs: from 4.0 min (at most 96 atoms, 1 face) to 21 min (at most 200 atoms, 7 faces) on 16 vCPUs, summing to 43 min.", "r²SCAN relaxation in a fixed cell, 5 runs (spin-polarised, cell with vacuum): from 2.8 min (42 atoms, 9 k-points, 9 steps) to 13 min (84 atoms, 6 k-points, 18 steps) on 16 vCPUs (Intel Xeon), summing to 42 min.", "r²SCAN single point, 12 runs (spin-polarised): from 23 s (42 atoms, 4 k-points, cell with vacuum) to 6.6 min (42 atoms, 360 k-points) on 16 vCPUs, summing to 27 min.", "r²SCAN single point (126 atoms, 40 k-points, spin-polarised, cell with vacuum): 30 min on 32 vCPUs (Intel Xeon).", "r²SCAN single point with band energies, 4 runs (spin-polarised): from 34 s (42 atoms, 12 k-points, bands at 1 k-point) to 11 min (126 atoms, 6 k-points, bands at 17 k-points, cell with vacuum) on 16 vCPUs, summing to 15 min.", "HSE06 single point with band energies (42 atoms, 12 k-points, bands at 6 k-points, spin-polarised): 3.6 min on 32 vCPUs (Intel Xeon).", "HSE06 single point, 2 runs (4 k-points, spin-polarised, cell with vacuum): 5.2 min (42 atoms) and 11 min (84 atoms) on 16 vCPUs (Intel Xeon).", "Together these used 56 vCPU-hours.", "These runs were for 4 cuts of its faces together."]}}